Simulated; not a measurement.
{"formula": "Pd2ZrGa", "space_group": "Fm-3m", "property": "relaxed structure and ground state", "method": {"name": "r²SCAN+D4", "program": "dft", "in_general": "The crystal is relaxed with density functional theory in a plane-wave PAW code, using r²SCAN+D4, with spin. That is r²SCAN, a meta-GGA functional, with the D4 correction for dispersion forces. DFT starts from a learned potential's guess (PET-MAD or PET-OMat) where that lies near the starting structure, and from the starting structure too where the guess goes far. A few collinear magnetic orders are tried wherever a moment survives, and the relaxation keeps the starting symmetry unless such an order lowers it. All this is at 0 K, for perfectly ordered crystals, without zero-point energy, spin–orbit coupling or a Hubbard U. D4 adds an attraction between pairs of atoms, whose strength goes by their elements, their numbers of neighbours and their estimated charges, and a term for triples. For many elements the pairs' strength can change abruptly with the number of neighbours, which put steps of up to 40 meV per atom in the energies of their measured crystals as we scaled the cells. Such steps turned up with Be, Na, Mg, K, Ca, Cr, Mn, Fe, Co, Ni, Rb, Sr, Tc, Ru, Pd, In, Sn, Cs, Ba, Eu, Re, Os, Tl and Pb, though seldom with some of them. Smaller ones, of up to about 7 meV per atom, also turned up with some of the other elements, most often Mo and W."}, "notes": ["The dispersion term of r²SCAN+D4 can change abruptly with an atom's number of neighbours. As we scaled measured crystals' cells, this put steps of up to 23 meV per atom in the energies of some with Pd. We didn't check this crystal or its elements' references for such a step. One could make its cell and energy wrong."], "structure": {"cell": {"a": 6.395}, "sites": [["Pd", "8c", 0.25, 0.25, 0.25], ["Zr", "4a", 0, 0, 0], ["Ga", "4b", 0.5, 0.5, 0.5]], "relaxed_in": "r²SCAN+D4", "starting_structure": "a calculated one from the Materials Cloud three-dimensional crystals database, as copied in the data set Massive Atomic Diversity", "before_relaxation": {"space_group": "Fm-3m", "cell": {"a": 6.366}, "sites": [["Pd", "8c", 0.25, 0.25, 0.25], ["Zr", "4a", 0, 0, 0], ["Ga", "4b", 0.5, 0.5, 0.5]]}}, "values": {"volume_Å3_per_atom": 16.35, "density_g_per_cm3": 9.49, "formation_energy_eV_per_atom": -0.748, "band_gap_eV": 0.0, "magnetic_order": "none"}, "notes_on_the_results": {"notes": ["Relaxed Pd₂ZrGa: space group Fm-3m, 4 atoms in the primitive cell, 16.35 Å³ per atom, 9.49 g/cm³", "Neighbours: Pd has 4 Ga at 2.77 Å, 4 Zr at 2.77 Å and 6 Pd at 3.20 Å. Zr has 8 Pd at 2.77 Å and 6 Ga at 3.20 Å. Ga has 8 Pd at 2.77 Å and 6 Zr at 3.20 Å.", "Formation energy: −0.748 eV per atom, from fcc Pd (space group Fm-3m, ferromagnetic in r²SCAN+D4, unlike the real metal; the moments lower it by about 10 meV per atom), ω-Zr (space group P6/mmm; r²SCAN+D4 puts this form 13 meV per atom lower than hcp Zr) and α-Ga (space group Cmce).", "Magnetism: no moments. No lower state came from starting with parallel or opposed spins.", "Band gap (r²SCAN+D4): none, so it is a metal. The density of states at the Fermi level, averaged over about 0.1 eV, is 0.64 per eV per atom."]}, "run_times": {"this_calculation": ["r²SCAN+D4 single point, 7 runs: from 3 s (4 atoms, 5×5×5 k-mesh, spin-polarised) to 6 s (8 atoms, 256 k-points, spin-polarised, light settings) on 4 vCPUs (AMD EPYC), summing to 27 s.", "r²SCAN+D4 relaxation, 2 runs (4 atoms): 4 s (8×8×8 k-mesh, 5 steps) and 8 s (15×15×15 k-mesh, 4 steps) on 4 vCPUs (AMD EPYC).", "r²SCAN+D4 single point with band energies (4 atoms, 9×9×9 k-mesh, bands at 132 k-points): 4 s on 4 vCPUs (AMD EPYC).", "Together these used 2.9 vCPU-minutes."]}}